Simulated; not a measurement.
{"formula": "Li4Pu3SbS8", "space_group": "R-3m", "property": "refractive index and optical absorption", "method": {"name": "r²SCAN by independent particles, moved to HSE06's gap, without excitons, local fields, phonons or spin–orbit coupling", "program": "dft", "known_error": "We have no test on magnets, and in our tests on 54 other crystals with direct gaps over 1.2 eV, it missed the refractive index measured below the gap by 3% on average."}, "notes": ["Spin–orbit coupling, which is left out, splits a partly filled f shell, and may change the gap and this spectrum markedly.", "The onsets share the error of HSE06's gap. We have no test on such magnets, and in our tests on four magnetic dioxides of actinides HSE06 missed the measured gap by 0.3 eV on average.", "Coordinates of k are in the reciprocal axes of the conventional cell.", "The remaining notes are on the crystal's structure and ground state.", "A partly filled 5f shell has several states in r²SCAN, and a calculation can end in one that is up to 0.1 eV per atom above the lowest, with another gap and another ranking of the magnetic orders.", "r²SCAN puts the filled 5f levels of plutonium too high and the empty ones too low, so the real gap may be much wider than r²SCAN's.", "With spin–orbit coupling a gap in r²SCAN is usually too narrow, so it needn't be nearer the real one than the gap without.", "r²SCAN can choose the wrong magnetic order, or give one to a crystal that really has none."], "caution": "Some of these results are doubtful; see the notes after them.", "structure": {"cell": {"a": 7.989, "c": 18.476}, "sites": [["Li", "3a", 0, 0, 0], ["Li", "9e", 0.5, 0, 0], ["Pu", "9d", 0.5, 0, 0.5], ["Sb", "3b", 0, 0, 0.5], ["S", "6c", 0, 0, 0.251], ["S", "18h", 0.1649, 0.8351, 0.5841]], "relaxed_in": "r²SCAN", "starting_structure": "a calculated one from the Alexandria database"}, "values": {"refractive_index_at_long_wavelengths": 2.54, "electronic_permittivity": 6.45, "refractive_index_at_589_nm": 2.78, "refractive_index_at_589_nm_by_polarisation": {"across c": 2.89, "along c": 2.52}, "birefringence_at_long_wavelengths": 0.25, "birefringence_at_589_nm": 0.37, "abbe_number": null, "onset_of_direct_absorption_at_1_per_μm_eV": 2.39, "onset_above_band_gap_eV": 0.47, "onset_of_direct_absorption_at_10_per_μm_eV": 2.77, "direct_absorption_at_589_nm_per_μm": 0, "efficiency_of_an_ideal_solar_cell_0.5_μm_thick_by_direct_absorption_percent": 11.4}, "ground_state": {"method": "r²SCAN", "program": "dft", "energy_above_hull_meV_per_atom": 22, "magnetic_order": "ferromagnetic", "kind_of_order_is_decided_in_this_method": false}, "notes_on_the_results": {"notes": ["Every transition is moved up by 1.53 eV, which makes the least direct gap 2.36 eV, as in HSE06. The band gap in HSE06 is 1.92 eV, and without phonons nothing is absorbed between the two. The calculated cell is nearly 4 copies of a smaller one, whose bands it folds together, so the least direct gap here may be an indirect gap of that smaller cell.", "The transition across r²SCAN's least direct gap, at the zone-boundary point k = (0, 0.5, 1) in this cell's folded zone, is forbidden or nearly so: its Kane energy 2|p|²/m is under 0.01 eV. The first transition at that point whose mean Kane energy is 1 eV or more lies 1.53 eV higher.", "Up to 9 eV, the mean ε₂, smoothed by 0.1 eV, has peaks of 3.5 at 3.1 eV and 9.8 at 6.0 eV.", "The mean index rises by 0.2853 from 656 to 486 nm, for an Abbe number of 6.2, which doesn't count, since the crystal absorbs at or near those wavelengths.", "Sunlight (AM1.5G) offers 16.5 mA/cm² above the band gap of 1.92 eV, of which a film 500 nm thick on a mirror, with no reflection at its front, absorbs 7.7 by direct transitions. With only the radiative loss of a perfect absorber with that gap, a film's efficiency would be 11.4%. That is as uncertain as the absorption near the edge.", "The shift exceeds the gap that it corrects, so the strength of the absorption near the edge is uncertain. Where that absorption is strong, the index is uncertain too, even at long wavelengths. In a magnet one shift for all transitions is crude, and those within an ion's own shell, which colour many such crystals, are missing. With Pu, spin–orbit coupling could lower the edge by anything from almost nothing to about 1.2 eV, and no value from this spectrum is corrected for that. If p, d or f levels of Pu and Sb form a band edge, spin–orbit coupling mixes them, which can brighten a weak or forbidden transition, though not one that parity forbids. r²SCAN misplaces the f levels of Pu, so the transitions from or to them are unreliable.", "The remaining notes are on the crystal's structure and ground state.", "The ground state's moments on plutonium are the spins alone, without the orbital moments that spin–orbit coupling brings. The real moments on plutonium, and their order, may be quite different, or they may vanish.", "The magnetic order is undecided, since the lowest states are too close to rank with confidence.", "The gap depends on the order: in r²SCAN and on the same k-points, another state, with opposed spins and no net moment, has a gap that is 0.06 eV wider."]}, "run_times": {"this_property": ["HSE06 single point with band energies, 2 runs (16 atoms, 3×3×3 k-mesh, bands at 5 k-points, spin-polarised): 4.0 to 6.3 min each on 16 vCPUs (AMD EPYC).", "PBEsol+U single point, 2 runs (16 atoms, 2×2×2 k-mesh, spin-polarised): 13 to 22 s each on 4 vCPUs (Intel Xeon).", "PBEsol+U search for the lowest filling of the orbitals (16 atoms, 2×2×2 k-mesh, spin-polarised, light settings): 89 s on 4 vCPUs (Intel Xeon).", "r²SCAN single point with independent-particle optics, 2 runs (16 atoms, 128 k-points, spin-polarised): 46 s (1 k-point for the optics, 59 empty bands) and 20 min (101 empty bands, k·p interpolation between the k-points) on 16 vCPUs (Intel Xeon).", "Together these used 8.5 vCPU-hours."]}}